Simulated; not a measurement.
{"formula": "InAs", "space_group": "F-43m", "property": "the elastic constants, and the bulk, shear and Young's moduli", "method": {"name": "small strains, starting from the crystal as relaxed in SCAN", "program": "VASP 6.6.1", "run_in": "SCAN", "as_run": ["VASP strained the relaxed crystal, in SCAN."], "in_general": "The cell is strained slightly along each independent direction, its atoms are relaxed, and the elastic constants are read from the stresses, in the ground state's own method and magnetic order. The moduli are Hill's means for a dense polycrystal at 0 K. They say how a perfect crystal gives at first, and nothing of when it yields or breaks. Our DFT code, VASP or ABINIT gives the forces and stresses, and our own scripts fit the constants to them. Outside our DFT code they also relax the atoms, and they correct VASP's stress for its cutoff."}, "notes": ["VASP strained the relaxed crystal, in SCAN."], "structure": {"cell": {"a": 6.098}, "sites": [["In", "4a", 0, 0, 0], ["As", "4c", 0.25, 0.25, 0.25]], "relaxed_in": "SCAN", "starting_structure": "a measured one from the Crystallography Open Database"}, "values": {"bulk_modulus_in_GPa": 57, "shear_modulus_in_GPa": 28, "Young's_modulus_in_GPa": 73}, "notes_on_the_results": {"notes": ["Elastic constants in GPa (atoms relaxed under strains of about 2%): C₁₁ = 82.1, C₁₂ = 45.2, C₄₄ = 38.1.", "A polycrystal, by Hill's mean: bulk modulus 57.5 GPa, shear modulus 28.5 GPa, Young's modulus 73.3 GPa, Poisson's ratio 0.29."]}, "run_times": {"this_calculation": ["The learned potential PET-OMat, finite-difference Hessian to precondition DFT's relaxation, 2 runs (2 atoms): 11 to 12 s each on 4 vCPUs (AMD EPYC).", "VASP, SCAN relaxation in a fixed cell for the elastic constants, 2 runs (2 atoms, 19×19×19 k-mesh, 2 steps): 8.6 to 11 min each on 16 vCPUs.", "Together these used 5.4 vCPU-hours."]}}